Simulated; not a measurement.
{"material": "amorphous Ge₃₂Sb₁₅Se₂₈Te₂₅", "nominal_atomic_percent": {"Ge": 32.0, "Sb": 15.0, "Se": 28.0, "Te": 25.0}, "how_its_cells_were_made": "A learned potential (a NEP) cooled 6 melts of about 100 atoms (starting temperature 1200 K) at 0.7 K/ps, under 0.3 GPa, and another, PET-MAD, annealed them. VASP, in r²SCAN+rVV10 without spin, then relaxed each glass's atoms and volume at 0 K. The melts were cooled under a load, which was chosen to bring six trial glasses near their measured densities. So fast a quench leaves more disorder than a real glass has, and the composition may really crystallise or unmix.", "cell": "Number 5 of 6. One cell's values scatter about the glass's.", "atoms_in_the_cell": {"Ge": 32, "Sb": 14, "Se": 28, "Te": 25}, "structure": {"method": "A learned potential's quench, last relaxed in r²SCAN+rVV10 by our DFT code.", "cubic_cell_side_angstrom": 14.401, "positions_angstrom": {"Ge": [[3.74, 5.63, 12.77], [1.89, 0.76, 5.79], [13.65, 13.44, 13.32], [2.1, 0.86, 8.32], [1.67, 8.79, 2.74], [4.42, 6.11, 6.12], [7.88, 6.87, 4.29], [8.16, 4.28, 4.23], [5.08, 2.83, 2.12], [10.59, 9.0, 10.62], [12.02, 1.18, 4.84], [11.8, 5.41, 10.98], [7.92, 11.42, 11.4], [13.65, 6.73, 12.3], [11.05, 0.53, 2.6], [5.63, 10.17, 5.44], [6.04, 14.2, 5.8], [6.51, 8.63, 0.02], [3.6, 10.33, 2.32], [3.85, 13.96, 4.52], [8.31, 9.95, 13.32], [12.93, 8.4, 4.3], [1.08, 12.15, 10.39], [8.36, 6.47, 12.22], [8.33, 0.7, 6.6], [5.97, 4.49, 13.47], [12.84, 8.01, 8.14], [1.09, 4.47, 11.14], [1.69, 2.28, 2.43], [9.58, 2.91, 12.67], [1.11, 10.31, 13.81], [4.51, 11.18, 12.84]], "Sb": [[11.28, 6.15, 2.63], [9.48, 12.19, 3.8], [6.48, 12.4, 0.31], [6.82, 7.99, 8.48], [4.96, 4.35, 9.54], [7.56, 13.91, 12.53], [0.24, 6.99, 5.96], [13.52, 3.61, 5.14], [13.14, 1.84, 10.87], [12.08, 1.8, 0.49], [5.71, 13.65, 9.33], [14.29, 11.27, 6.86], [12.96, 12.07, 9.42], [6.32, 9.83, 2.43]], "Se": [[5.99, 3.27, 4.32], [1.98, 10.19, 11.55], [4.31, 8.78, 13.62], [7.27, 6.3, 0.24], [5.16, 0.12, 11.76], [10.82, 3.16, 10.41], [14.09, 4.32, 13.07], [5.15, 6.6, 10.85], [7.57, 4.05, 11.61], [9.5, 10.84, 9.62], [10.41, 8.84, 12.98], [0.85, 8.94, 7.77], [3.13, 3.4, 11.64], [6.63, 2.53, 0.35], [9.37, 7.96, 2.76], [8.92, 11.49, 0.62], [2.24, 2.9, 4.79], [2.02, 6.84, 4.1], [2.42, 11.81, 0.81], [0.05, 10.23, 3.66], [13.31, 11.13, 13.68], [12.96, 9.16, 10.33], [11.7, 12.61, 2.55], [6.62, 12.06, 6.76], [1.29, 6.8, 10.93], [3.37, 11.56, 4.5], [14.19, 0.32, 0.85], [14.28, 3.65, 9.28]], "Te": [[11.27, 14.18, 12.64], [10.5, 13.6, 6.14], [4.1, 0.36, 2.06], [13.67, 3.85, 2.36], [4.86, 1.47, 7.6], [9.96, 6.73, 9.47], [2.7, 12.57, 8.39], [5.69, 10.59, 10.43], [11.8, 9.91, 6.3], [4.3, 8.64, 7.36], [1.38, 14.15, 12.01], [9.49, 3.95, 2.04], [9.46, 3.04, 6.16], [13.32, 0.37, 8.46], [6.8, 5.36, 7.43], [8.33, 8.69, 6.13], [8.43, 0.37, 9.23], [8.46, 0.21, 2.77], [3.17, 4.39, 1.44], [11.36, 5.56, 5.42], [14.26, 14.0, 4.56], [2.76, 4.93, 7.91], [5.47, 7.26, 3.39], [0.85, 7.91, 0.39], [10.61, 5.35, 13.4]]}}, "density": {"method": "The volume that VASP's r²SCAN+rVV10 gave after the learned potential's quench.", "known_error": "It was about 4% under the measured density in 32 chalcogenide glasses and films.", "g_per_cm3": 5.24}, "thermal_conductivity": {"method": "Calculated by the harmonic theory of Allen and Feldman, in r²SCAN+rVV10 without spin, by our plane-wave PAW DFT code. That relaxed the cell's atoms again at its volume, to 0.003 eV/Å, and found its force constants by perturbation theory, at 300 eV and Γ. They were interpolated to 4×4×4 wavevectors. The long-ranged forces of the Born charges are left out in this cell, where the filled and empty levels at that k-point, which may be a defect's, lie within 0.5 eV, and the levels there are smeared by 0.05 eV. A mode's diffusivity sums its couplings to the others by the heat flux, and we gave that sum's delta function a Gaussian's standard deviation of 0.35 meV, which is four spacings of the lower half of the modes. The modes have Bose–Einstein statistics, and the structure is frozen at every temperature. Anharmonicity, the long free paths of sound waves, any electrons' heat and a film's interfaces are left out.", "known_error": "It usually reads low, and it failed its check on changes. For about 35 chalcogenide glasses and films at room temperature, it gave a median of about 0.75 of the measured value, and 0.6 to 1.15 for eight in ten. Most bulk selenides read about 0.7, as did Ge₂Sb₂Te₅, the best-measured film, while one laboratory's films and two Te-rich glasses mostly read high. It followed the changes among bulk Ge–Ga–Se glasses, but among like tellurides it did worse than assuming none. Other temperatures are unchecked, and many such glasses soften or crystallise below 600 K.", "at_300_k_w_per_m_k": 0.147, "along_x_y_and_z_at_300_k_w_per_m_k": [0.161, 0.136, 0.143], "by_temperature_w_per_m_k": {"100 K": 0.136, "150 K": 0.142, "200 K": 0.145, "250 K": 0.146, "300 K": 0.147, "400 K": 0.147, "500 K": 0.148, "600 K": 0.148}}, "run_times": ["r²SCAN+rVV10 relaxation, perturbation theory and Allen–Feldman sums in our DFT code (99 atoms): 841 s on 16 vCPUs (AMD EPYC)."]}